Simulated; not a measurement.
{"formula": "AgSCN", "space_group": "C2/c", "property": "infrared spectrum", "method": {"name": "r²SCAN, from the harmonic vibrations at Γ and the Born charges", "program": "dft", "known_error": "In our tests of r²SCAN on 200 measured infrared and Raman lines of 41 crystals, half of the frequencies were within 1.6% and nine in ten within 7%, soft ones worst, but no intensity was compared with a measurement."}, "notes": ["By symmetry, the optical modes are 12Ag + 12Bg, seen in Raman spectra alone; and 11Au + 10Bu, seen in infrared spectra alone.", "The lines are at their harmonic, transverse frequencies. Stability away from Γ wasn't calculated. Only some are described one by one, mostly the strongest. Intensities are areas, averaged over directions and for a mole of the formula as it's written. A relative one has the largest as 100, and is null where symmetry forbids the line. Brackets give the direction of the field that is absorbed. Only the main shares of the kinetic energy are given. A line with no motion named may still stretch bonds.", "The remaining notes are on the crystal's structure and ground state.", "r²SCAN puts Cu's and Ag's filled d levels too high, so such a compound's gap is typically 0.6 to 1.1 eV too narrow, and can close."], "values": {"infrared_active_lines": 21, "strongest_line_cm-1": 2177, "its_intensity_km_per_mol": 607, "total_intensity_km_per_mol": 1112, "highest_polar_longitudinal_frequency_cm-1": 2196, "lines": [{"frequency_cm-1": 24, "symmetry": "Bg", "relative_intensity": null, "raman_active": true, "kinetic_energy": "Ag 99%"}, {"frequency_cm-1": 43, "symmetry": "Au (∥ b)", "relative_intensity": 2, "raman_active": false, "kinetic_energy": "Ag 79%"}, {"frequency_cm-1": 52, "symmetry": "Bu (⊥ b)", "relative_intensity": 5, "raman_active": false, "kinetic_energy": "Ag 35%, S 33%, N 19%", "motion": "shifts SCN groups"}, {"frequency_cm-1": 132, "symmetry": "Au (∥ b)", "relative_intensity": 3, "raman_active": false, "kinetic_energy": "N 58%, Ag 24%"}, {"frequency_cm-1": 251, "symmetry": "Bu (⊥ b)", "relative_intensity": 3, "raman_active": false, "kinetic_energy": "S 51%, Ag 36%"}, {"frequency_cm-1": 789, "symmetry": "Bu (⊥ b)", "relative_intensity": 4, "raman_active": false, "kinetic_energy": "N 39%, S 38%, C 23%", "motion": "stretches C–S"}, {"frequency_cm-1": 2177, "symmetry": "Bu (⊥ b)", "relative_intensity": 100, "raman_active": false, "kinetic_energy": "C 59%, N 41%", "motion": "stretches C–N"}, {"frequency_cm-1": 2182, "symmetry": "Au (∥ b)", "relative_intensity": 59, "raman_active": false, "kinetic_energy": "C 59%, N 41%", "motion": "stretches C–N"}, {"frequency_cm-1": 2183, "symmetry": "Ag", "relative_intensity": null, "raman_active": true, "kinetic_energy": "C 59%, N 41%", "motion": "stretches C–N"}], "all_absorbing_lines_cm-1": [32, 43, 52, 59, 102, 114, 129, 132, 141, 207, 207, 249, 251, 432, 437, 454, 455, 789, 797, 2177, 2182], "their_relative_intensities": [1, 2, 5, 1, 0, 1, 1, 3, 0, 1, 0, 1, 3, 1, 0, 0, 0, 4, 1, 100, 59]}, "structure": {"cell": {"a": 8.751, "b": 8.066, "c": 8.129, "beta": 94.13}, "sites": [["Ag", "8f", 0.0955, 0.1426, 0.0996], ["C", "8f", 0.1426, 0.3936, 0.6103], ["N", "8f", 0.0574, 0.2978, 0.5478], ["S", "8f", 0.239, 0.0314, 0.8024]], "relaxed_in": "r²SCAN", "starting_structure": "a measured one from the Crystallography Open Database"}, "ground_state": {"method": "r²SCAN", "program": "dft", "energy_above_hull_meV_per_atom": 268, "magnetic_order": "none"}, "notes_on_the_results": {"notes": ["The Born charges, as means over directions and each element's atoms, are 1.13 for Ag, 0.81 for C, −1.13 for N and −0.80 for S."]}, "run_times": {"this_property": ["r²SCAN DFPT Γ-point phonons, permittivity and Born charges with their ground state (16 atoms, 60 k-points, 160-point k-mesh for the field's response in a reduced basis): 6.0 min on 16 vCPUs (AMD EPYC)."]}}